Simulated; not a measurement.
{"formula": "CsBi2CuS4", "space_group": "Cmc2_1", "property": "band gap under pressure", "method": {"name": "r²SCAN+rVV10, from cells of slightly less and more volume with the shape and atoms relaxed, at 0 K", "program": "dft", "known_error": "In our tests of r²SCAN on nine mostly stiff crystals without moments, the gap's dE/d ln V was on average 1.0 eV from the measured one and its dE/dP 7 meV per GPa, though a soft crystal's error per GPa can be many times that."}, "notes": ["The remaining notes are on the crystal's structure and ground state.", "The ground state's two gaps alone don't show whether spin–orbit coupling has inverted the bands.", "r²SCAN+rVV10 puts Cu's and Ag's filled d levels too high, so such a compound's gap is typically 0.6 to 1.1 eV too narrow, and can close.", "With spin–orbit coupling a gap in r²SCAN+rVV10 is usually too narrow, unless the bands are inverted, so it needn't be nearer the real one than the gap without."], "caution": "Some of these results are doubtful; see the notes after them.", "structure": {"cell": {"a": 4.054, "b": 14.155, "c": 14.423}, "sites": [["Cs", "4a", 0, 0.1038, 0], ["Bi", "4a", 0, 0.3591, 0.1984], ["Bi", "4a", 0, 0.3718, 0.8102], ["Cu", "4a", 0, 0.1603, 0.5063], ["S", "4a", 0, 0.0033, 0.7575], ["S", "4a", 0, 0.2568, 0.6395], ["S", "4a", 0, 0.258, 0.3571], ["S", "4a", 0, 0.4099, 0.9932]], "relaxed_in": "r²SCAN+rVV10", "starting_structure": "a measured one from the Crystallography Open Database"}, "values": {"gap_slope_with_pressure_meV_per_GPa": null, "gap_slope_with_log_volume_eV": null, "least_direct_gap_slope_with_log_volume_eV": null, "hydrostatic_bulk_modulus_GPa": 26.7}, "ground_state": {"method": "r²SCAN+rVV10", "program": "dft", "energy_above_hull_meV_per_atom": 3, "band_gap_eV": 0.69, "band_gap_with_spin_orbit_eV": 0.25, "magnetic_order": "none"}, "notes_on_the_results": {"notes": ["With 0.5% less and more volume (steps of 0.005 in ln V), and the shape and atoms relaxed, the pressure changes by +0.136 and −0.131 GPa, which is a bulk modulus of 26.7 GPa. Each 1% of volume changes a by 0.08%, b by 0.28% and c by 0.64%.", "The r²SCAN+rVV10 gap changes by −17.0 meV when squeezed and by +13.5 meV when stretched. Those make no single slope. The squeezed side alone gives a dE/d ln V of 3.39 eV and the stretched side 2.70, and neither counts as a result.", "The least direct gap changes by −16.3 meV when squeezed and by +11.6 meV when stretched. Those make no single slope. The squeezed side alone gives a dE/d ln V of 3.25 eV and the stretched side 2.33, and neither counts as a result.", "The usual steps of 2%, with a looser tolerance on the forces, were set aside, since their pressures changed unevenly. That may be the crystal's own response, in which case these results hold only for small changes of volume, or it may be numerical, as where a run ends in a higher electronic state.", "Spin–orbit coupling more than halves the gap in r²SCAN+rVV10, so these values, which leave it out, may be far off.", "The three cells that give the values were all relaxed in the DFT code. The run times, inputs and messages also cover those of the larger steps."]}, "run_times": {"this_property": ["r²SCAN+rVV10 relaxation in a fixed cell, 8 runs (16 atoms, 96 k-points): from 9 s (1 step) to 48 s (8 steps) on 16 vCPUs (AMD EPYC), summing to 5.1 min.", "r²SCAN+rVV10 single point with band energies, 3 runs (16 atoms, 80 k-points, bands at 34 k-points): 8 to 16 s each on 16 vCPUs, summing to 37 s.", "r²SCAN+rVV10 relaxation in a fixed cell, 5 runs (16 atoms, 96 k-points): from 2.4 min to 6.2 min (both of those: 7 steps) on 4 vCPUs (Intel Xeon), summing to 20 min.", "r²SCAN+rVV10 single point with band energies, 3 runs (16 atoms, 80 k-points, bands at 34 k-points): 87 s to 2.2 min each on 4 vCPUs (Intel Xeon), summing to 5.7 min.", "Together these used 3.2 vCPU-hours."]}}